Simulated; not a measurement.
{"formula": "Yb8Ge3Sb5", "space_group": "I4/mmm", "property": "a calculation that gave no result", "of": {"calculation": "a metal's optical spectrum", "settings": {"wavelength": 633, "thickness": 10, "windows": true}}, "method": {"name": "a metal's optical spectrum, for the crystal as relaxed in r²SCAN+rVV10", "program": "dft"}, "notes": ["The remaining notes are on the crystal's structure and ground state.", "r²SCAN binds trivalent Yb too weakly, by about 0.6 eV for each Yb atom beyond its usual error, and divalent YbCl₂ by 0.4, in our tests against measurement.", "r²SCAN puts ytterbium's filled 4f states too high, which often closes a gap, and then makes its magnetic order unreliable."], "caution": "The crystal's structure or ground state is in some doubt; see the notes after the results.", "structure": {"cell": {"a": 15.793, "c": 6.76}, "sites": [["Yb", "8h", 0.375, 0.375, 0], ["Yb", "8i", 0.1859, 0, 0], ["Yb", "16k", 0.1461, 0.6461, 0.25], ["Ge", "4d", 0, 0.5, 0.25], ["Ge", "8i", 0.3815, 0, 0], ["Sb", "4e", 0, 0, 0.2424], ["Sb", "8h", 0.195, 0.195, 0], ["Sb", "8j", 0.2319, 0.5, 0]], "relaxed_in": "r²SCAN+rVV10", "starting_structure": "a measured one from the Crystallography Open Database"}, "ground_state": {"method": "r²SCAN+rVV10", "program": "dft", "energy_above_hull_meV_per_atom": 5, "magnetic_order": "ferrimagnetic", "kind_of_order_is_decided_in_this_method": false}, "notes_on_the_results": {"notes": ["It was stopped before it finished.", "The remaining notes are on the crystal's structure and ground state.", "The magnetic order is undecided, since the lowest states are too close to rank with confidence. DFT often gives a metal weak moments that the real one lacks, so this one's may not be real.", "Its moment on Yb probably comes from its 4f states lying too high, since divalent Yb has none."]}, "run_times": {"this_calculation": ["r²SCAN+rVV10 single point with independent-particle optics, with its SCF unconverged, 2 runs (32 atoms, 160 k-points, 310 empty bands, spin-polarised): 47 to 50 min each on 32 vCPUs (Intel Xeon).", "r²SCAN+rVV10 single point with independent-particle optics, out of memory (32 atoms, 160 k-points, 310 empty bands, spin-polarised): 4 s on 32 vCPUs (Intel Xeon).", "Together these used 52 vCPU-hours."]}}